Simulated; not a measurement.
{"formula": "Rh2AuGe4", "space_group": "R-3m", "property": "electric field gradients and quadrupole couplings", "method": {"name": "r²SCAN", "program": "dft", "known_error": "These runs use's own PAW data, which differ from the ground state's."}, "notes": ["The gradients are for atoms at rest. Vzz is the tensor's principal value of largest size. A coupling is the size of eQVzz/h, for the isotope's tabulated quadrupole moment Q (Stone, IAEA, INDC(NDS)-0833, 2021). A site's number counts its element's sites in the structure's order.", "Spin–orbit coupling is left out, which can move the gradients at and beside Au. In our tests it moved some heavy elements' by next to nothing, and Bi's in Bi₂Se₃ by over half."], "caution": "Some of these results are doubtful; see the notes after them.", "values": {"sites": {"Rh": {"Vzz_1e21_V_per_m2": -2.96, "asymmetry": 0.0}, "Au": {"Vzz_1e21_V_per_m2": -25.3, "asymmetry": 0.0, "Vzz_axis": "along c (towards a neighbouring Rh)", "isotope": "197Au", "quadrupole_coupling_size_MHz": 335, "highest_NQR_line_MHz": 167}, "Ge1": {"Vzz_1e21_V_per_m2": -1.41, "asymmetry": 0.0, "isotope": "73Ge", "quadrupole_coupling_size_MHz": 6.69, "highest_NQR_line_MHz": 1.12}, "Ge2": {"Vzz_1e21_V_per_m2": 6.85, "asymmetry": 0.0, "isotope": "73Ge", "quadrupole_coupling_size_MHz": 32.5, "highest_NQR_line_MHz": 5.41}}}, "structure": {"cell": {"a": 3.927, "c": 27.149}, "sites": [["Rh", "6c", 0, 0, 0.1003], ["Au", "3a", 0, 0, 0], ["Ge", "6c", 0, 0, 0.195], ["Ge", "6c", 0, 0, 0.3893]], "relaxed_in": "r²SCAN", "starting_structure": "a calculated one from the Open Quantum Materials Database"}, "ground_state": {"method": "r²SCAN", "program": "dft", "energy_above_hull_meV_per_atom": 93, "magnetic_order": "none"}, "notes_on_the_results": {"notes": ["By Löwdin's projections in the DFT code, Au's d orbitals hold 9.53 electrons, and dxy + dx²−y² − (dxz + dyz)/2 − dz² is +0.03, with z along the axis of Vzz. These counts move charge from anions to cations, so they compare only between sites with like neighbours, and to about 0.03 electron. A positive imbalance makes Vzz more positive, but uneven p orbitals, which aren't counted, often outweigh it.", "The gradient at Au is less sure than the known error says. Those of linear gold(I) were 11 to 38% too small, and those of square-planar gold(III) up to 1.9 mm/s off, most of all where the measured one is near zero.", "At Rh, Ge1 and Ge2, a coarser mesh of k-points may change the gradient by up to a quarter, or by 0.04 × 10²¹ V/m² where it is small."]}, "run_times": {"this_property": ["r²SCAN single point with electric field gradients (7 atoms, 3,888 k-points): 1.8 min on 4 vCPUs (Intel Xeon).", "r²SCAN single point with electric field gradients on a coarser k-mesh as a check (7 atoms, 2,000 k-points): 39 s on 4 vCPUs (Intel Xeon).", "r²SCAN single point (7 atoms, 784 k-points): 15 s on 4 vCPUs (AMD EPYC).", "Together these used 11 vCPU-minutes."]}}